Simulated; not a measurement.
{"formula": "C3H3AgN2O3S", "space_group": "P2_1/c", "property": "orbital make-up of the electronic states", "method": {"name": "r²SCAN+rVV10, with Löwdin's projections of the states", "program": "our DFT code", "known_error": "In our tests on 61 crystals, our DFT code and VASP agreed within 0.05 eV on a centre and 1 point on a share nine times in ten, but another choice of orbitals often changes a share by 10 to 60% of itself, and typically moves a centre by 0.1 eV, or by 0.3 for an early metal's d and 0.7 for a metal's p."}, "notes": ["Our DFT code projects the states on free atoms' orbitals, made orthogonal by Löwdin's method, and our own script averages over energy, so counts and shares are approximate.", "A shell's centre is the mean energy of the middle 80% of its filled states, over all its element's atoms, and its marks are the means around their 10% and 90% points. Its count includes its share of the bonds, so a formally empty shell has one too.", "Energies are from the valence-band top, and states are counted down to −12 eV. A shell may have gaps between its marks, so its centre is a mean and needn't be a level. Weight in a distant band can pull a mark far out, and the centre too.", "The shares of the highest filled and the lowest empty state are means over any states that are degenerate with them. Those within 0.3 eV can differ, since a flatter band nearby can outweigh that state.", "The rest of the states lies in shells that aren't named, such as most elements' outer s, or in no orbital, as between the atoms. Most metals' empty p shells aren't projected on, so their neighbours' counts and shares take in part of that weight.", "The remaining notes are on the crystal's structure and ground state.", "r²SCAN+rVV10 puts Cu's and Ag's filled d levels too high, so such a compound's gap is typically 0.6 to 1.1 eV too narrow, and can close."], "caution": "Some of these results are doubtful; see the notes after them.", "values": {"filled_shells": {"Ag 4d": {"electrons_per_atom": 9.9, "centre_eV": -1.73, "lower_mark_eV": -3.4, "upper_mark_eV": -0.5}, "C 2p": {"electrons_per_atom": 2.7, "centre_eV": -5.41, "lower_mark_eV": -10.1, "upper_mark_eV": -1.5}, "O 2p": {"electrons_per_atom": 4.8, "centre_eV": -3.81, "lower_mark_eV": -7.3, "upper_mark_eV": -1.4}, "N 2p": {"electrons_per_atom": 3.2, "centre_eV": -5.7, "lower_mark_eV": -10.2, "upper_mark_eV": -1.6}, "H 1s": {"electrons_per_atom": 0.6, "centre_eV": -7.73, "lower_mark_eV": -10.9, "upper_mark_eV": -5.3}, "S 3p": {"electrons_per_atom": 1.2, "centre_eV": -7.04, "lower_mark_eV": -7.8, "upper_mark_eV": -5.0}}, "shares_within_0.3_eV_of_the_valence_band_top_percent": {"Ag 4d": 60, "O 2p": 21, "N 2p": 6, "C 2p": 2, "S 3p": 1, "the rest": 10}, "shares_within_0.3_eV_of_the_conduction_band_bottom_percent": {"C 2p": 40, "N 2p": 36, "O 2p": 1, "S 3p": 1, "Ag 4d": 1, "the rest": 20}, "shares_of_the_highest_filled_state_percent": {"Ag 4d": 59, "O 2p": 31, "C 2p": 4, "N 2p": 1, "S 3p": 1, "the rest": 4}, "shares_of_the_lowest_empty_state_percent": {"C 2p": 40, "N 2p": 28, "S 3p": 2, "O 2p": 1, "Ag 4d": 1, "the rest": 28}}, "structure": {"cell": {"a": 7.039, "b": 5.471, "c": 14.291, "beta": 90.9}, "sites": [["Ag", "2a", 0, 0, 0], ["Ag", "2b", 0.5, 0, 0], ["C", "4e", 0.1558, 0.0496, 0.2086], ["C", "4e", 0.2527, 0.5907, 0.7759], ["C", "4e", 0.2854, 0.6854, 0.2337], ["O", "4e", 0.175, 0.5691, 0.9531], ["O", "4e", 0.3556, 0.2401, 0.8817], ["O", "4e", 0.5019, 0.6433, 0.9055], ["N", "4e", 0.1299, 0.5807, 0.6308], ["N", "4e", 0.2081, 0.6985, 0.1478], ["H", "4e", 0.1045, 0.2348, 0.2128], ["H", "4e", 0.2182, 0.5787, 0.0934], ["H", "4e", 0.3567, 0.5243, 0.2599], ["S", "4e", 0.3258, -0.005, 0.3886]], "relaxed_in": "r²SCAN+rVV10", "starting_structure": "a measured one from the Crystallography Open Database"}, "ground_state": {"method": "r²SCAN+rVV10", "program": "our DFT code", "energy_above_hull_meV_per_atom": 284, "magnetic_order": "none"}, "notes_on_the_results": {"notes": ["What a shell has below the lowest energy that is counted, as in the 2s bands of N, O and F, is left out, so its count can be short. That limit may run through a band here, so the marks and centres of C 2p, N 2p and H 1s may depend on it.", "The remaining notes are on the crystal's structure and ground state.", "Its volume ends 6% smaller and its cell's a ends 7% shorter than in the measured structure from which it began. The calculation leaves out thermal and zero-point expansion."]}, "run_times": {"this_property": ["Our DFT code, r²SCAN+rVV10 single point with density of states (52 atoms, 60 k-points, 320-point k-mesh for the density of states): 1.8 min on 16 vCPUs (AMD EPYC)."]}}